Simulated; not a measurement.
{"conductor": "Rh (fcc)", "boundary": "Σ7 (321)[-111] symmetric tilt boundary", "disorientation_deg": 38.2, "guest": "Ru", "series": ["The resistance that guests add to the Σ7 (321)[-111] symmetric tilt boundary of Rh (fcc)", "The resistance that Ru adds to conductors' grain boundaries"], "method": "Landauer transmission at zero bias between two semi-infinite perfect crystals, from plane-wave PAW DFT in our DFT code, in r²SCAN, PBEsol and LAK (the meta-GGA of Lebeda, Aschebrock and Kümmel), all on one structure. The junction's potential comes from a slab of 96 atoms, with about 15 Å or more of each crystal, k-points that span 38 Å or more, a Gaussian smearing of 0.1 eV and no search for lower electronic states. Each crystal's potential comes from a bulk run of its own. The plane waves fade out smoothly around 450 eV in r²SCAN, 360 eV in PBEsol and 570 eV in LAK. The conductance per area, G, is averaged over the electrons' energies at 300 K, with the atoms at rest, and is summed over 478 inequivalent k-points in r²SCAN, which the program refined. With G₁ and G₂ the perfect crystals' ballistic conductances, the specific resistance is 1/G − (1/G₁ + 1/G₂)/2, a formula that takes the arriving electrons' directions to be randomised. 1 fΩ m² is 10⁻¹⁵ Ω m². Those sizes and methods are of the cell with 3.7 guests per nm². The clean boundary has the same cutoffs, in its own repeat.", "structure_found_by": "The clean boundary is flat, ordered and at 0 K. 1,778 trials on interatomic potentials, ranked by the learned potential PET-MAD, proposed its forms. r²SCAN relaxed the best in a periodic bicrystal, whose boundaries are about 12 Å apart, and this is the lowest that ended soundly, or the simplest that ties with it. It was then set between two perfect crystals at r²SCAN's lattice, which were held at the offset of that bicrystal's grains, and r²SCAN relaxed the 19 Å between them again, in a slab with about 7 Å or more of each. At 1.23 guests per nm², a learned potential proposed the guest's sites, r²SCAN relaxed 6 of them, and the lowest sound one was taken. Each denser cell starts from that site in a smaller repeat, with no new search, so it needn't be the lowest form at its coverage, and whether it would form wasn't calculated. Every cell was relaxed as a bicrystal with guests at one of its two boundaries, whose grains could part and slide, and then between perfect crystals as the clean one was. The guests are an ordered array, and not a random one. The dilute guest had no moment over 0.1 μB, so no cell has spin.", "tests": "On 15 ordered grain boundaries in 11 conductors, 25 Å of each crystal in the slab changed the resistance by at most 0.5%. Relaxing a region about 10 Å thicker around each of those boundaries changed its resistance by at most 2%. As a second code, SIESTA with TBtrans repeated 200 of our smaller ordered boundaries in PBEsol, on the same structures and by the same formula. Of those, 95 had a guest, and 183 were drawn at random. It gave no result on 2 more. Our DFT code's whole resistance differed from SIESTA's by a median 1.3%, and by at most 20%. In seven null tests, in which the guest was the host's own atom in a shaken supercell, the resistance came within 1.5% of the clean boundary's, and our margin for a real change is twice that. Without the refined run, what the guests add in the main method moved by a median 0.2% of the clean boundary's resistance, and by at most 3%, in 51 cells of 19 cases. A null test at copper's coherent twin was then 3.6% off, so without that run the margin is 7% at a boundary that reflects under a tenth.", "lab_check": "We found no usable measurement of what a known amount of an impurity adds to a boundary's resistance. On elemental metals' clean boundaries this method missed its lab check, as in earlier studies, since real polycrystals resisted up to several times as much.", "the_dilute_site": {"about": "In r²SCAN, PBEsol and RPBE, on r²SCAN's structures, scaled to each method's lattice, at a fixed length and at 0 K. A negative energy favours the boundary over the guest's lowest site in the bulk. In 20 tests, twice the area moved such an energy by about 0.04 eV on average (3 to 6% of the mean size), and by 0.2 eV at most. The lab check above isn't of these energies.", "sort": "in place of Rh", "distance_from_the_boundary's_plane_A": 0.53, "segregation_energy_eV": {"r²SCAN": -0.05, "PBEsol": -0.03, "RPBE": -0.05}}, "by_coverage": [{"guests_per_nm2": 1.23, "guests'_spacing_along_their_rows_and_between_those_A": [8.5, 9.6], "doubts": ["Some of these results are doubtful; see the notes after them."], "results": {"r²SCAN": {"specific_resistance_fOhm_m2": 0.517, "conductance_per_fOhm_m2": 1.053, "perfect_crystal's_ballistic_conductance_per_fOhm_m2": 2.31, "percent_of_channels_reflected": 54.4, "program's_estimate_of_the_k_sum's_error_in_the_conductance_percent": 0.9}, "PBEsol": {"specific_resistance_fOhm_m2": 0.52, "conductance_per_fOhm_m2": 1.047, "perfect_crystal's_ballistic_conductance_per_fOhm_m2": 2.29, "percent_of_channels_reflected": 54.4, "program's_estimate_of_the_k_sum's_error_in_the_conductance_percent": 0.8}, "LAK": {"specific_resistance_fOhm_m2": 0.509, "conductance_per_fOhm_m2": 1.066, "perfect_crystal's_ballistic_conductance_per_fOhm_m2": 2.33, "percent_of_channels_reflected": 54.2, "program's_estimate_of_the_k_sum's_error_in_the_conductance_percent": 0.9}}, "clean_boundary's_specific_resistance_fOhm_m2": {"r²SCAN": 0.503, "PBEsol": 0.507, "LAK": 0.495}, "added_resistance_fOhm_m2": {"r²SCAN": 0.014, "PBEsol": 0.013, "LAK": 0.014}, "added_as_percent_of_the_clean": {"r²SCAN": 3, "PBEsol": 3, "LAK": 3}, "agreement": "The change is within our margin of 3% in every method.", "in_r²SCAN": {"guest's_neighbours_within_1.25_times_its_shortest_bonds_A": {"Rh": [2.46, 2.48, 2.52, 2.56, 2.57, 2.57, 2.58, 2.62, 2.65]}, "widening_over_the_clean_boundary_A": 0.0, "grains'_slide_from_the_start_A": 0.01, "largest_change_in_a_distance_under_3.5_A_from_the_start_A": 0.01, "guest's_Bader_charge_e": 0.24}, "notes_on_the_results": {"doubts": ["In r²SCAN and PBEsol and LAK this cell or the clean one lacks the second, refined self-consistent run, so their difference is less sure."]}}, {"guests_per_nm2": 3.7, "guests'_spacing_along_their_rows_and_between_those_A": [4.7, 5.8], "doubts": ["Some of these results are doubtful; see the notes after them."], "results": {"r²SCAN": {"specific_resistance_fOhm_m2": 0.539, "conductance_per_fOhm_m2": 1.029, "perfect_crystal's_ballistic_conductance_per_fOhm_m2": 2.31, "percent_of_channels_reflected": 55.5, "program's_estimate_of_the_k_sum's_error_in_the_conductance_percent": 0.9}, "PBEsol": {"specific_resistance_fOhm_m2": 0.541, "conductance_per_fOhm_m2": 1.024, "perfect_crystal's_ballistic_conductance_per_fOhm_m2": 2.29, "percent_of_channels_reflected": 55.4, "program's_estimate_of_the_k_sum's_error_in_the_conductance_percent": 0.9}, "LAK": {"specific_resistance_fOhm_m2": 0.535, "conductance_per_fOhm_m2": 1.036, "perfect_crystal's_ballistic_conductance_per_fOhm_m2": 2.33, "percent_of_channels_reflected": 55.4, "program's_estimate_of_the_k_sum's_error_in_the_conductance_percent": 0.8}}, "clean_boundary's_specific_resistance_fOhm_m2": {"r²SCAN": 0.503, "PBEsol": 0.507, "LAK": 0.495}, "added_resistance_fOhm_m2": {"r²SCAN": 0.036, "PBEsol": 0.034, "LAK": 0.04}, "added_as_percent_of_the_clean": {"r²SCAN": 7, "PBEsol": 7, "LAK": 8}, "agreement": "All 3 methods with a value have it raise the resistance, by 7% to 8%.", "in_r²SCAN": {"guest's_neighbours_within_1.25_times_its_shortest_bonds_A": {"Rh": [2.47, 2.49, 2.51, 2.55, 2.57, 2.57, 2.58, 2.62, 2.66]}, "widening_over_the_clean_boundary_A": -0.01, "grains'_slide_from_the_start_A": 0.05, "largest_change_in_a_distance_under_3.5_A_from_the_start_A": 0.05, "guest's_Bader_charge_e": 0.23}, "notes_on_the_results": {"doubts": ["In r²SCAN and PBEsol and LAK this cell or the clean one lacks the second, refined self-consistent run, so their difference is less sure."]}}], "the_boundary": {"about": "In r²SCAN, for the clean boundary in the periodic bicrystal. A bond joins atoms within 3.24 Å. An atom is disturbed if its neighbours lie, as a root mean square, over a tenth of the shortest bond from their places in either grain.", "lattice_constants_A": [3.801, 3.801, 3.801], "energy_J_m2": 1.349, "excess_volume_A3_per_A2": 0.25, "repeat's_area_A2": 27.0, "the_boundary's_plane_is": "a glide plane", "disturbed_atoms_per_nm2": 37.0, "net_bonds_missing_per_nm2": 22.2, "shortest_distances_A": {"bicrystal": {"Rh–Rh": 2.48}, "bulk": {"Rh–Rh": 2.69}}}, "structure_at_3.7_guests_per_nm2": {"guest's_place_among_the_atoms_between_counted_from_0": 17, "repeat_in_the_plane_A": [[4.3886, 4.1051, 0.0], [-2.1943, 4.1051, 0.0]], "lower_crystal": {"fills_the_heights_below_A": 3.172, "vectors_A": [[-2.1943, 4.1051, 0.0], [-4.3886, -4.1051, 0.0], [0.0, -2.639, 0.5079]], "atoms_A": [["Rh", 0.548, 3.372, 5.965]]}, "atoms_between_A": [["Rh", 0.547, 4.258, 3.419], ["Rh", 0.541, 1.617, 3.942], ["Rh", -1.649, 3.087, 4.437], ["Rh", 2.738, 4.549, 4.957], ["Rh", 0.545, 6.017, 5.457], ["Rh", 0.546, 3.378, 5.956], ["Rh", 0.549, 0.742, 6.481], ["Rh", 2.74, 6.317, 6.968], ["Rh", 2.739, 3.67, 7.484], ["Rh", 0.545, 5.128, 7.993], ["Rh", 0.549, 2.486, 8.511], ["Rh", -1.63, 3.963, 9.019], ["Rh", 2.747, 5.439, 9.509], ["Rh", 2.731, 2.783, 10.036], ["Rh", 0.602, 4.254, 10.548], ["Rh", 0.551, 1.65, 11.067], ["Rh", 2.611, 7.016, 11.611], ["Ru", 2.832, 4.551, 11.899], ["Rh", -0.436, 4.523, 12.956], ["Rh", 1.592, 2.912, 13.265], ["Rh", 1.696, 5.731, 13.804], ["Rh", 3.917, 4.226, 14.307], ["Rh", -0.515, 2.747, 14.861], ["Rh", -0.505, 5.404, 15.378], ["Rh", 1.701, 3.93, 15.846], ["Rh", 1.685, 6.561, 16.365], ["Rh", -0.514, 0.994, 16.871], ["Rh", -0.513, 3.637, 17.389], ["Rh", 1.683, 2.177, 17.896], ["Rh", 1.686, 4.815, 18.389], ["Rh", 1.679, 7.454, 18.917], ["Rh", -0.514, 1.881, 19.413], ["Rh", -0.514, 4.518, 19.912], ["Rh", 1.681, 3.056, 20.43], ["Rh", 1.677, 5.688, 20.931], ["Rh", 3.877, 4.226, 21.449]], "upper_crystal": {"fills_the_heights_above_A": 21.698, "vectors_A": [[2.1943, -4.1051, 0.0], [4.3886, 4.1051, 0.0], [0.0, 2.639, 0.5079]], "atoms_A": [["Rh", 1.684, 4.807, 18.396]]}}, "run_times": ["r²SCAN relaxation between two leads, in our DFT code (64 atoms): 12 s on one H200.", "r²SCAN relaxation of a bicrystal and its third vector, in our DFT code, 2 runs (144 atoms): 113 to 486 s each on 32 vCPUs (Intel Xeon).", "r²SCAN relaxation between two leads, in our DFT code, 2 runs (64 to 192 atoms): 119 to 1,671 s each on 32 vCPUs (AMD EPYC, Intel Xeon).", "r²SCAN transmission in our DFT code, 3 runs (96 to 288 atoms): 62 to 395 s each on one H100.", "PBEsol transmission in our DFT code, 2 runs (96 to 288 atoms): 71 to 372 s each on one H100.", "LAK transmission in our DFT code, 2 runs (96 to 288 atoms): 82 to 475 s each on one H100.", "PBEsol transmission in our DFT code (96 atoms): 1,004 s on 32 vCPUs (Intel Xeon).", "LAK transmission in our DFT code (96 atoms): 832 s on 32 vCPUs (Intel Xeon).", "r²SCAN relaxation of a bicrystal and its third vector, in our DFT code, 2 runs (48 atoms): 108 to 146 s each on 16 vCPUs (AMD EPYC, Intel Xeon)."]}